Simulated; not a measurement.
{"formula": "MnCo5", "space_group": "C2/m", "property": "Bader charges", "method": {"name": "r²SCAN, with Bader's analysis of the density", "program": "our DFT code", "known_error": "In our tests on over 100 crystals, our DFT code's and VASP's mean charges of an element differed by 0.01 e in the median, and by about 0.3 e at most, in perchlorates, where our DFT code's match a calculation with all the electrons."}, "notes": ["Sites are numbered by element in the order of the structure's list, and are given only where an element's atoms differ by 0.05 e or more.", "A Bader charge is not an oxidation state: in a salt it's usually smaller, and in an alloy it also counts how the atoms share the space.", "Our own script averages the atoms' charges, and gives any maximum of the density on a bond between two like atoms of a non-metal or metalloid to those atoms.", "Electrons between the atoms, as in an electride, count as an atom's unless the density has a maximum there.", "The remaining notes are on the crystal's structure and ground state.", "r²SCAN puts the magnetic metals Cr, Fe and Co too low in energy beside many of their compounds, so one that has been made can seem unstable, most of all where that element is among its competing phases.", "r²SCAN can give a metal moments that are too large, or that the real one lacks, and can choose the wrong order."], "values": {"mean_charges_e": {"Mn": 0.45, "Co": -0.09}, "charges_of_unlike_sites_e": {"Co1": -0.02, "Co2": -0.11, "Co3": -0.11}, "mean_basin_volumes_Å3": {"Mn": 10.7, "Co": 11.5}}, "structure": {"cell": {"a": 8.964, "b": 2.822, "c": 5.687, "beta": 108.46}, "sites": [["Mn", "2a", 0, 0, 0], ["Co", "2c", 0, 0, 0.5], ["Co", "4i", 0.3286, 0, 0.1707], ["Co", "4i", 0.3335, 0, 0.6614]], "relaxed_in": "r²SCAN", "starting_structure": "a calculated one from the Alexandria database"}, "ground_state": {"method": "r²SCAN", "program": "our DFT code", "energy_above_hull_meV_per_atom": 2, "magnetic_order": "ferromagnetic"}, "notes_on_the_results": {"notes": ["The remaining notes are on the crystal's structure and ground state.", "The crystal's relaxation began in space group Cm with 6 atoms in the primitive cell, and ended within 0.03 Å of the higher symmetry of space group C2/m."]}, "run_times": {"this_property": ["Our DFT code, r²SCAN single point with Bader charges (6 atoms, 1,536 k-points, spin-polarised): 79 s on 16 vCPUs (Intel Xeon)."]}}